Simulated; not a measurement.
{"formula": "GeH2SI2", "space_group": "Cmc2_1", "property": "band gap", "method": {"name": "HSE06, without phonons or spin–orbit coupling, but for the values that name the coupling", "program": "dft", "known_error": "In our tests on 150 semiconductors to which it gave 1 to 4 eV, HSE06 missed the measured gap by 0.3 eV on average, and was up to about 1 eV too narrow in ionic ones."}, "notes": ["HSE06's band edges were sought on its k-mesh, at points where the ground state's bands lie at or near their edges, and where its own levels pointed to a narrower gap. So a place that symmetry doesn't fix is usually taken from those bands, and is only rough.", "The change that spin–orbit coupling makes to the gap is from HSE06 made self-consistent with it.", "Coordinates of k are in the reciprocal axes of the conventional cell."], "values": {"band_gap_eV": 1.98, "gap_type": "indirect", "valence_top_at": "near k = (0.42, 0.5, 0.38)", "conduction_bottom_at": "zone-boundary point k = (0.5, 0.5, 0)", "least_direct_gap_eV": 2.11, "least_direct_gap_at": "near k = (0.5, 0.5, 0.33)", "band_gap_with_spin_orbit_eV": 1.94, "least_direct_gap_with_spin_orbit_eV": 2.07}, "structure": {"cell": {"a": 14.515, "b": 5.61, "c": 8.495}, "sites": [["Ge", "4a", 0, 0.002, 0], ["H", "8b", 0.0679, 0.504, 0.3768], ["S", "4a", 0, 0.5269, 0.4852], ["I", "8b", 0.1442, 0.031, 0.2116]], "relaxed_in": "r²SCAN+rVV10", "starting_structure": "a calculated one from the Alexandria database"}, "ground_state": {"method": "r²SCAN+rVV10", "program": "dft", "energy_above_hull_meV_per_atom": 63, "band_gap_eV": 1.54, "band_gap_with_spin_orbit_eV": 1.5, "magnetic_order": "none"}, "notes_on_the_results": {"notes": ["At their nearest, the two edges' k-points lie 0.28 Å⁻¹ apart."]}, "run_times": {"this_property": ["HSE06 single point with band energies, 2 runs (12 atoms): 30 s (12 k-points, bands at 4 k-points) and 52 s (36 k-points, bands at 3 k-points) on 16 vCPUs (Intel Xeon).", "HSE06+SOC single point with band energies (12 atoms, 12 k-points, bands at 4 k-points): 92 s on 16 vCPUs (Intel Xeon).", "Together these used 46 vCPU-minutes."]}}